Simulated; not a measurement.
{"formula": "CuSbS2", "space_group": "Pnma", "property": "large polarons", "method": {"name": "r²SCAN+rVV10, by Fröhlich's model and Feynman's solution of it, from the band masses, the Born charges and the vibrations at Γ, with the response to a field in r²SCAN", "program": "dft", "known_error": "In our tests on six simple semiconductors and halides, the electrons' coupling lay within 20% of the value that follows from measurements in five (listed by Devreese, arXiv:cond-mat/0004497) and was half of it in CuCl (whose measured phonon we took from memory), and holes, edges of d or f bands and compounds of Pb, Bi or Po weren't tested."}, "notes": ["Spin–orbit coupling is left out. Where an edge is made of the levels of Sb, other than s levels, it can change that carrier's mass severalfold, and the other values change with the mass.", "Masses are in electron masses, at the polar phonons' energy from each band edge, and α is the Fröhlich coupling. The model leaves out short-range forces, which can trap a carrier whatever its α.", "Here k is in the reciprocal vectors of the cell that is given.", "The remaining notes are on the crystal's structure and ground state.", "r²SCAN+rVV10 puts Cu's and Ag's filled d levels too high, so such a compound's gap is typically 0.6 to 1.1 eV too narrow, and can close."], "caution": "Some of these results are doubtful; see the notes after them.", "structure": {"cell": {"a": 6.045, "b": 3.772, "c": 14.41}, "sites": [["Cu", "4c", 0.2458, 0.25, 0.1736], ["Sb", "4c", 0.2738, 0.25, 0.9364], ["S", "4c", 0.1216, 0.25, 0.3224], ["S", "4c", 0.378, 0.25, 0.5986]], "relaxed_in": "r²SCAN+rVV10", "starting_structure": "a measured one from the Crystallography Open Database"}, "values": {"electron_frohlich_coupling": null, "electron_polaron_binding_meV": null, "electron_polaron_mass_m_e": null, "hole_frohlich_coupling": 1.59, "hole_polaron_binding_meV": 37, "hole_polaron_mass_m_e": 3.8, "mean_longitudinal_polar_phonon_meV": 23}, "ground_state": {"method": "r²SCAN+rVV10", "program": "dft", "energy_above_hull_meV_per_atom": 2, "magnetic_order": "none"}, "notes_on_the_results": {"notes": ["ε∞ is 12.30 and ε₀ is 23.0, and 1/ε∞ − 1/ε₀, as a mean over directions, is 0.0345. The longitudinal polar modes that screen most lie between 9 and 41 meV. One mean stands for them only roughly.", "Electrons, at a point near k = (0.49, 0.47, 0.47): the conductivity mass is 0.70, and α uses ⟨√m⟩² = 0.83, over 2 bands. Summed over the polar modes, α is 0.83, and with a mean phonon of 22 meV the length √(ħ/2mω) is 14.2 Å. The polaron is bound by 18.8 meV, and its mass is 0.81. By direction and band, the masses run from about 0.43 to 1.7 or more, so one mass stands for them only roughly. The conductivity mass and the polaron's mass are unsure, since they depend on how the band is interpolated and averaged between the calculated directions. None of these numbers for the electrons counts as a value, since in r²SCAN+rVV10 another valley at a point near k = (0.16, 0, 0), or a flat stretch of the band, lies within 0.05 eV of their edge, and the model leaves that out.", "Holes, at Γ: the conductivity mass is 2.8, and α uses ⟨√m⟩² = 3.3. Summed over the polar modes, α is 1.59, and with a mean phonon of 23 meV the length √(ħ/2mω) is 7.2 Å. The polaron is bound by 36.5 meV, and its mass is 3.8.", "Each band within 0.12 eV of an edge is calculated out to 0.4 Å⁻¹ from it, and interpolated smoothly between the calculated directions. The conductivity mass is from the carriers' mean squared speed in those bands, by Boltzmann's weights. Their kT is set to two fifths of the phonons' energy, so that a parabolic band's current would be carried at that energy.", "For the coupling and the range of masses, a band is taken as a parabola in each direction, which understates α and the polaron's mass where it flattens further out. Where it doesn't reach the phonons' energy, the parabola is fitted where it comes nearest to that, and is rough. In the coupling, a split-off band counts by its Boltzmann factor at 300 K, or is left out if it's over 0.04 eV away and flat in some direction. A polaron's mass is the conductivity mass times the factor that Feynman's whole solution gives for the ellipsoid that best fits its band.", "With so narrow a calculated gap, ε∞ and a light band's mass can be far off, and the polarons' values with them.", "The remaining notes are on the crystal's structure and ground state.", "Learned potentials relaxed some other structures of this formula and put them higher, and DFT didn't calculate them, so one may still be lower."]}, "run_times": {"this_property": ["r²SCAN+rVV10 finite-difference Γ-point phonons with their ground state (16 atoms, 80 k-points): 2.3 min on 16 vCPUs (AMD EPYC).", "r²SCAN DFPT permittivity and Born charges with their ground state (16 atoms, 80 k-points, further k-points of its own for the field's response): 79 s on 16 vCPUs (AMD EPYC).", "r²SCAN+rVV10 single point with band energies, 2 runs (16 atoms, 30 k-points): 14 s (bands at 56 k-points) and 32 s (bands at 393 k-points) on 16 vCPUs (AMD EPYC).", "r²SCAN+rVV10 single point with band energies, 3 runs (16 atoms, 30 k-points): from 12 s (bands at 7 k-points) to 15 s (bands at 1 k-point) on 4 vCPUs (AMD EPYC), summing to 41 s.", "Together these used 73 vCPU-minutes."]}}